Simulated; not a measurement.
{"formula": "C30H18CuN2O8Re2S10", "space_group": "P-1", "property": "Bader charges", "method": {"name": "r²SCAN+rVV10, with Bader's analysis of the density", "program": "our DFT code", "known_error": "In our tests on over 100 crystals, our DFT code's and VASP's mean charges of an element differed by 0.01 e in the median, and by about 0.3 e at most, in perchlorates, where our DFT code's match a calculation with all the electrons."}, "notes": ["Sites are numbered by element in the order of the structure's list, and are given only where an element's atoms differ by 0.05 e or more.", "A Bader charge is not an oxidation state: in a salt it's usually smaller, and in an alloy it also counts how the atoms share the space.", "Our own script averages the atoms' charges, and gives any maximum of the density on a bond between two like atoms of a non-metal or metalloid to those atoms.", "The values leave out spin–orbit coupling.", "The remaining notes are on the crystal's structure and ground state.", "r²SCAN+rVV10 can choose the wrong magnetic order, or give one to a crystal that really has none."], "caution": "The crystal's structure or ground state is in some doubt; see the notes after the results.", "structure": {"cell": {"a": 8.698, "b": 10.18, "c": 10.698, "alpha": 74.75, "beta": 86.7, "gamma": 73.02}, "sites": [["N", "2i", 0.1696, -0.003, 0.8851], ["H", "2i", 0.1044, 0.8378, 0.2574], ["H", "2i", 0.1139, 0.7732, 0.4987], ["H", "2i", 0.1252, 0.1395, 0.3787], ["H", "2i", 0.1565, 0.3507, 0.8208], ["H", "2i", 0.2889, 0.8947, 0.1204], ["H", "2i", 0.3528, 0.5669, 0.0684], ["H", "2i", 0.3827, -0.004, 0.4916], ["H", "2i", 0.3385, 0.5465, 0.877], ["H", "2i", 0.3752, 0.2201, 0.9877], ["Cu", "1a", 0, 0, 0], ["Re", "2i", 0.0348, 0.2961, 0.0937], ["C", "2i", 0.0006, 0.1257, 0.6876], ["C", "2i", 0.0036, 0.8386, 0.4463], ["C", "2i", 0.133, 0.1141, 0.4834], ["C", "2i", 0.1454, 0.0431, 0.7523], ["C", "2i", 0.25, 0.331, 0.751], ["C", "2i", 0.2781, 0.0338, 0.5464], ["C", "2i", 0.2841, 0.0009, 0.6812], ["C", "2i", 0.3224, 0.9262, 0.918], ["C", "2i", 0.3795, 0.8711, 0.049], ["C", "2i", 0.3899, 0.3464, 0.5337], ["C", "2i", 0.4068, 0.5031, 0.1612], ["C", "2i", 0.4067, 0.2592, 0.7845], ["C", "2i", 0.4233, 0.3856, 0.4047], ["C", "2i", 0.4358, 0.5552, 0.8107], ["C", "2i", 0.4655, 0.2004, 0.9149], ["O", "2i", 0.0726, 0.6466, 0.7799], ["O", "2i", 0.0912, 0.7088, 0.024], ["O", "2i", 0.1543, 0.1239, 0.1539], ["O", "2i", 0.1604, 0.3998, 0.0255], ["S", "2i", 0.1985, 0.4037, 0.5919], ["S", "2i", 0.2748, 0.4821, 0.2864], ["S", "2i", 0.3814, 0.6468, 0.6519], ["S", "2i", 0.4464, 0.9076, 0.7861], ["S", "2i", 0.4628, 0.7518, 0.3468]], "relaxed_in": "r²SCAN+rVV10", "starting_structure": "a measured one from the Crystallography Open Database"}, "values": {"mean_charges_e": {"N": -1.29, "H": 0.11, "Cu": 0.72, "Re": 2.89, "C": -0.05, "O": -0.95, "S": 0.32}, "charges_of_unlike_sites_e": {"H1": 0.06, "H2": 0.07, "H3": 0.1, "H4": 0.17, "H5": 0.09, "H6": 0.16, "H7": 0.05, "H8": 0.16, "H9": 0.11, "C1": 0.0, "C2": -0.01, "C3": -0.01, "C4": 0.45, "C5": -0.22, "C6": 0.0, "C7": -0.22, "C8": 0.43, "C9": 0.02, "C10": -0.31, "C11": -0.18, "C12": -0.13, "C13": -0.32, "C14": -0.19, "C15": 0.0, "S1": 0.4, "S2": 0.33, "S3": 0.33, "S4": 0.29, "S5": 0.25}, "mean_basin_volumes_Å3": {"N": 12.6, "H": 5.8, "Cu": 14.6, "Re": 11.7, "C": 10.6, "O": 17.9, "S": 24.4}}, "ground_state": {"method": "r²SCAN+rVV10", "program": "our DFT code", "energy_above_hull_meV_per_atom": 305, "magnetic_order": "ferromagnetic", "kind_of_order_is_decided_in_this_method": false}, "notes_on_the_results": {"notes": ["The remaining notes are on the crystal's structure and ground state.", "Its volume ends 5% smaller than in the measured structure from which it began. The calculation leaves out thermal and zero-point expansion.", "The magnetic order is undecided, since no order with opposed spins was tried. DFT often gives a metal weak moments that the real one lacks, so this one's may not be real.", "The ground state's band edges weren't searched for again with spin–orbit coupling, so its gap with that may be too wide.", "In r²SCAN+rVV10, a gap as narrow as this crystal's is often half the real one, or less."]}, "run_times": {"this_property": ["Our DFT code, r²SCAN+rVV10 single point with Bader charges (71 atoms, 112 k-points, spin-polarised): 8.7 min on 16 vCPUs (Intel Xeon)."]}}